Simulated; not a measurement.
{"formula": "GdAs", "space_group": "Fm-3m", "property": "relaxed structure and ground state", "method": {"name": "optB88-vdW", "program": "VASP 6.6.1", "in_general": "The crystal is relaxed with density functional theory in VASP, a plane-wave PAW code, using optB88-vdW, a nonlocal van der Waals functional, with spin. DFT starts from a learned potential's guess (PET-MAD or PET-OMat) where that lies near the starting structure, and from the starting structure too where the guess goes far. A few collinear magnetic orders are tried wherever a moment survives, and the relaxation keeps the starting symmetry unless such an order lowers it. All this is at 0 K, for perfectly ordered crystals, without zero-point energy, spin–orbit coupling or a Hubbard U. VASP gives the energies, forces and stresses, and our own optimiser moves the atoms and the cell, with the stress corrected for the finite cutoff."}, "caution": "Some of these results are doubtful; see the notes after them.", "values": {"volume_Å3_per_atom": 25.48, "density_g_per_cm3": 7.56, "formation_energy_eV_per_atom": -1.61, "band_gap_eV": 0.0, "magnetic_order": "ferromagnetic", "net_spin_moment_μB_per_formula_unit": 6.99, "largest_atomic_spin_moment_μB": 6.93}, "structure": {"cell": {"a": 5.885}, "sites": [["Gd", "4a", 0, 0, 0], ["As", "4b", 0.5, 0.5, 0.5]], "relaxed_in": "optB88-vdW", "starting_structure": "a measured one from the Crystallography Open Database", "before_relaxation": {"space_group": "Fm-3m", "cell": {"a": 5.854}, "sites": [["Gd", "4a", 0, 0, 0], ["As", "4b", 0.5, 0.5, 0.5]]}}, "measured": ["Measured at an unlisted temperature: a = 5.854 Å (Wyckoff, Crystal Structures, volume 1, 1963; COD 9008637). The relaxed volume is 1.6% larger."], "notes_on_the_results": {"notes": ["Relaxed GdAs: space group Fm-3m, 2 atoms in the primitive cell, 25.48 Å³ per atom, 7.56 g/cm³", "Neighbours: Gd has 6 As at 2.94 Å [GdAs₆ octahedron]. As has 6 Gd at 2.94 Å.", "Formation energy: −1.610 eV per atom, from hcp Gd (space group P6_3/mmc, antiferromagnetic in optB88-vdW, unlike the real metal) and grey As (space group R-3m).", "Magnetism: undecided, since the lowest states are too close to rank with confidence. One has opposed spins and no net moment, and the results here are for another, which is ferromagnetic, with a net moment of 6.99 μB per formula unit (μ₀M = 1.599 T). The moments within atomic spheres, whose radii are about 0.4 of each atom's shortest bond and so grow with it, are Gd 6.93, As −0.05 μB.", "No state is clearly lower than this one, of those found from four collinear starts. On the structure relaxed from parallel spins, rougher runs with fewer k-points give the states these energies in meV per Gd, by the share of Gd–Gd pairs that are opposed: half at 4.16 Å and all at 5.88 Å, −0.5; parallel, 0; 2/3 at 4.16 Å and none at 5.88 Å, +0.5; 2/3 at 4.16 Å and 1/3 at 5.88 Å, +1.4. With each relaxed and with the full k-points, the best other state lies 0.5 meV per Gd lower. That is within these runs' error, and here parallel spins are shown.", "Band gap (optB88-vdW): none, so it is a metal. Its electrons could fill whole bands, but these overlap the next by at least 1.11 eV. The density of states at the Fermi level, averaged over about 0.1 eV, is 0.08 per eV per atom. Its spin polarisation is 51%, in favour of the majority spin. It isn't a half-metal: the minority spin has a gap of 0.32 eV, but the Fermi level lies 0.07 eV above it."]}, "run_times": {"this_calculation": ["VASP, optB88-vdW single point, 6 runs (spin-polarised, light settings): from 22 s (2 atoms, 5×5×5 k-mesh) to 3.3 min (8 atoms, 256 k-points) on 16 vCPUs, summing to 7.2 min.", "The learned potential PET-OMat, finite-difference Hessian to precondition DFT's relaxation, 3 runs: from 9 s (2 atoms) to 9 s (4 atoms) on 4 vCPUs (AMD EPYC), summing to 27 s.", "VASP, optB88-vdW relaxation, 4 runs (spin-polarised): from 1.7 min (2 atoms, 1,024 k-points, 3 steps) to 8.9 min (4 atoms, 1,372 k-points, 4 steps) on 16 vCPUs (AMD EPYC), summing to 15 min.", "VASP, optB88-vdW single point with band energies (2 atoms, 14×14×14 k-mesh, bands at 133 k-points, spin-polarised): 75 s on 16 vCPUs (AMD EPYC).", "Together these used 6.4 vCPU-hours."]}}